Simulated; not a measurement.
{"formula": "YMg2Cr3S8", "space_group": "R-3m", "property": "phonon spectrum", "method": {"name": "harmonic phonons by finite displacements in r²SCAN", "program": "The DFT code for the forces and phonopy 4.13 for the interpolation, with our own scripts for the force constants and sums", "known_error": "In our tests of r²SCAN on magnetic insulators, mostly with a U, the highest optical frequency at Γ, without any longitudinal shift, was typically 1% from the measured one and at worst 35% (17 crystals), and the entropy, which lacks the spins' part, up to 22% too low (4)."}, "notes": ["The force constants are from frozen waves at 4 distinct wavevectors, on a superlattice that is at least 14 Å across.", "The LO–TO splitting is from Born charges and ε∞ found by perturbation theory with PBEsol+U, on the crystal as relaxed in PBEsol+U, with a U of 2.8 eV on Cr, so the longitudinal modes and the highest frequency are less sure than the rest.", "The optical frequencies at Γ are without the shift of the longitudinal modes.", "The sums over the modes are given whether or not the crystal survives to each temperature, and leave out anharmonicity, thermal expansion and the spins' part.", "An instability between the calculated wavevectors could be missed, as could a weak one to a uniform strain.", "The Debye temperature is that of a Debye spectrum with the same mean frequency, and can lie far from the usual one, which rests on the sound waves.", "The dispersion's lines are in the reciprocal axes of the conventional cell, and run from Γ up to the wave that doubles the primitive cell. A point with * is interpolated, which is least sure for the lowest branches, and can make a real mode imaginary. At ζ = 0 the longitudinal modes have their shift for that direction.", "Wavevectors q are in the reciprocal axes of the conventional cell.", "The remaining notes are on the crystal's structure and ground state.", "r²SCAN can choose the wrong magnetic order, or give one to a crystal that really has none."], "caution": "The crystal's structure or ground state is in some doubt; see the notes after the results.", "values": {"has_imaginary_modes": false, "highest_frequency_cm-1": 398, "optical_frequencies_at_gamma_cm-1": [95, 95, 110, 129, 138, 138, 171, 180, 180, 183, 183, 217, 225, 225, 247, 247, 254, 260, 260, 272, 275, 281, 281, 282, 282, 285, 285, 291, 297, 301, 301, 323, 326, 366, 366, 368, 369, 369, 377], "highest_longitudinal_frequency_at_gamma_cm-1": 392, "frequencies_at_zone_boundary_cm-1": {"q = (1/2, 0, 1/2)": [55, 60, 100, 104, 109, 109, 125, 136, 148, 169, 171, 179, 208, 215, 220, 220, 232, 233, 245, 250, 251, 253, 260, 267, 268, 272, 279, 280, 291, 295, 295, 297, 307, 308, 322, 324, 360, 360, 365, 375, 382, 398], "q = (0, 1/2, 1)": [65, 81, 101, 102, 110, 132, 148, 153, 160, 166, 168, 171, 196, 207, 211, 223, 224, 235, 251, 252, 253, 254, 256, 257, 266, 275, 278, 278, 287, 289, 305, 308, 309, 310, 324, 331, 354, 360, 364, 366, 385, 388], "q = (0, 0, 3/2)": [66, 66, 70, 70, 127, 127, 152, 158, 158, 173, 173, 177, 197, 197, 211, 223, 225, 225, 252, 252, 262, 262, 268, 268, 272, 272, 279, 279, 279, 282, 282, 293, 300, 300, 347, 357, 363, 363, 364, 364, 379, 391]}, "dispersion_cm-1": {"(ζ, 0, 0)": {"ζ = 0": [0, 0, 0, 95, 97, 110, 129, 138, 142, 171, 179, 180, 183, 183, 217, 225, 225, 247, 247, 254, 260, 261, 272, 275, 281, 282, 282, 283, 285, 291, 291, 297, 301, 316, 323, 326, 366, 368, 369, 369, 377, 392], "ζ = 3/4*": [57, 74, 83, 103, 110, 129, 129, 145, 150, 163, 168, 187, 201, 211, 220, 222, 228, 229, 238, 250, 251, 259, 263, 271, 273, 279, 281, 282, 285, 287, 288, 292, 295, 316, 334, 341, 361, 363, 365, 372, 377, 390], "ζ = 3/2": [65, 81, 101, 102, 110, 132, 148, 153, 160, 166, 168, 171, 196, 207, 211, 223, 224, 235, 251, 252, 253, 254, 256, 257, 266, 275, 278, 278, 287, 289, 305, 308, 309, 310, 324, 331, 354, 360, 364, 366, 385, 388]}, "(ζ, ζ, 0)": {"ζ = 0": [0, 0, 0, 95, 97, 110, 129, 138, 142, 171, 179, 180, 183, 183, 217, 225, 225, 247, 247, 254, 260, 261, 272, 275, 281, 282, 282, 283, 285, 291, 291, 297, 301, 316, 323, 326, 366, 368, 369, 369, 377, 392], "ζ = 1/3*": [61, 87, 93, 106, 122, 126, 132, 132, 148, 152, 185, 186, 208, 212, 215, 221, 223, 229, 236, 246, 252, 254, 259, 265, 273, 276, 281, 284, 285, 289, 294, 304, 314, 316, 318, 322, 355, 363, 363, 373, 382, 391], "ζ = 1/2": [65, 81, 101, 102, 110, 132, 148, 153, 160, 166, 168, 171, 196, 207, 211, 223, 224, 235, 251, 252, 253, 254, 256, 257, 266, 275, 278, 278, 287, 289, 305, 308, 309, 310, 324, 331, 354, 360, 364, 366, 385, 388]}, "(0, 0, ζ)": {"ζ = 0": [0, 0, 0, 95, 95, 111, 129, 138, 138, 171, 179, 179, 183, 183, 217, 225, 225, 247, 247, 260, 260, 267, 275, 281, 281, 282, 282, 284, 285, 285, 297, 301, 301, 303, 326, 346, 366, 366, 369, 369, 377, 385], "ζ = 3/4*": [38, 38, 87, 89, 89, 124, 128, 147, 147, 173, 173, 175, 193, 193, 220, 225, 225, 249, 253, 253, 262, 262, 264, 271, 273, 273, 280, 280, 283, 283, 292, 298, 302, 302, 341, 351, 364, 364, 367, 367, 378, 388], "ζ = 3/2": [66, 66, 70, 70, 127, 127, 152, 158, 158, 173, 173, 177, 197, 197, 211, 223, 225, 225, 252, 252, 262, 262, 268, 268, 272, 272, 279, 279, 279, 282, 282, 293, 300, 300, 347, 357, 363, 363, 364, 364, 379, 391]}}, "density_of_states": {"bin_width_cm-1": 20, "percent_of_modes": [0, 0, 1, 3, 3, 4, 5, 5, 4, 3, 5, 8, 10, 10, 11, 6, 4, 2, 9, 3]}, "mean_frequency_cm-1": 241, "mean_frequency_by_element_cm-1": {"Y": 150, "Mg": 253, "Cr": 222, "S": 256}, "debye_temperature_of_the_mean_frequency_K": 462, "widest_gap_cm-1": 0, "zero_point_energy_meV_per_atom": 44.8, "vibrational_free_energy_meV_per_atom": {"50 K": 45, "100 K": 43, "200 K": 31, "298 K": 9, "600 K": -97, "1000 K": -297}, "vibrational_entropy_J_per_K_mol_atoms": {"50 K": 1.5, "100 K": 6.1, "200 K": 16.7, "298 K": 25.0, "600 K": 41.4, "1000 K": 53.8}, "isochoric_heat_capacity_J_per_K_mol_atoms": {"50 K": 3.4, "100 K": 10.8, "200 K": 19.2, "298 K": 22.1, "600 K": 24.2, "1000 K": 24.7}, "isochoric_specific_heat_at_298_K_J_per_g_K": 0.562, "mean_on_site_force_constant_N_per_m": {"Y": 164, "Mg": 103, "Cr": 172, "S": 137}, "rms_displacement_along_one_axis_at_298_K_Å": {"Y": 0.099, "Mg": 0.097, "Cr": 0.08, "S": 0.088}, "rms_displacement_along_one_axis_at_0_K_Å": {"Y": 0.042, "Mg": 0.057, "Cr": 0.042, "S": 0.05}, "rms_displacement_by_axis_at_298_K_Å": {"Y": {"c": 0.085, "perpendicular to c": 0.105}, "Mg": {"c": 0.1, "perpendicular to c": 0.095}, "Cr": {"c": 0.083, "perpendicular to c": 0.079}, "S": {"c": 0.09, "perpendicular to c": 0.087}}}, "structure": {"cell": {"a": 7.322, "c": 18.297}, "sites": [["Y", "3a", 0, 0, 0], ["Mg", "6c", 0, 0, 0.3755], ["Cr", "9d", 0.5, 0, 0.5], ["S", "6c", 0, 0, 0.2374], ["S", "18h", 0.1587, 0.8413, 0.0961]], "relaxed_in": "r²SCAN", "starting_structure": "a calculated one from the Materials Project"}, "ground_state": {"method": "r²SCAN", "program": "dft", "energy_above_hull_meV_per_atom": 53, "magnetic_order": "antiferromagnetic"}, "notes_on_the_results": {"notes": ["The zone's boundary is listed only where a wave doubles the cell. The softest mode there has 51% of its kinetic energy on Y, 35% on S and 11% on Cr, and moves the atoms mostly perpendicular to c. Y moves furthest.", "The spectrum has no gap wider than 6 cm⁻¹.", "The forces are those of its calculated antiferromagnetic order at 0 K.", "The remaining notes are on the crystal's structure and ground state.", "Without a U, the gap in r²SCAN of a compound with moments on an open d shell can be several times too narrow."]}, "run_times": {"this_property": ["r²SCAN single point, 48 runs (spin-polarised): from 17 s (28 atoms, 64 k-points) to 2.3 min (56 atoms, 32 k-points) on 16 vCPUs (AMD EPYC), summing to 68 min.", "PBEsol+U single point, 2 runs (28 atoms, spin-polarised): 11 s (25 k-points) and 31 s (75 k-points) on 4 vCPUs (AMD EPYC).", "PBEsol+U relaxation (28 atoms, 25 k-points, spin-polarised, 5 steps): 49 s on 4 vCPUs (Intel Xeon Platinum 8375C).", "PBEsol+U single point with band energies, 2 runs (28 atoms, 75 k-points, spin-polarised): 45 s (bands at 28 k-points) and 94 s (bands at 20 k-points) on 4 vCPUs.", "PBEsol+U single point with band energies (28 atoms, 75 k-points, bands at 15 k-points, spin-polarised): 10 s on 16 vCPUs (AMD EPYC).", "PBEsol+U DFPT permittivity and Born charges with their ground state (28 atoms, 49 k-points, further k-points of its own for the field's response, spin-polarised): 3.6 min on 16 vCPUs (AMD EPYC).", "phonopy, phonon spectrum and thermal properties from given force constants (14 atoms): 6 s on 4 vCPUs (AMD EPYC).", "phonopy, phonon density of states from given force constants (14 atoms): 4 s on 4 vCPUs (AMD EPYC).", "phonopy, phonon dispersion from given force constants (14 atoms): 2 s on 4 vCPUs (AMD EPYC).", "Together these used 19 vCPU-hours."]}}